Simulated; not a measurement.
{"formula": "CoMoTeO6", "space_group": "P2_12_12", "property": "electric field gradients and quadrupole couplings", "method": {"name": "r²SCAN+U+rVV10 (U = 2.3 eV on Co and 2.7 eV on Mo)", "program": "dft", "known_error": "In our tests on 74 crystals, none a known magnet or with a U, 83 quadrupole couplings lay typically 10% from the measured ones, but small ones can be far off, and in four salts with nearly degenerate d orbitals Fe's Mössbauer splittings were mostly 1.6 to 3 times too large."}, "notes": ["The gradients are for atoms at rest. Vzz is the tensor's principal value of largest size. A coupling is the size of eQVzz/h, for the isotope's tabulated quadrupole moment Q (Stone, IAEA, INDC(NDS)-0833, 2021). A site's number counts its element's sites in the structure's order.", "Spin–orbit coupling is left out, which can move the gradients at and beside Te. In our tests it moved some heavy elements' by next to nothing, and Bi's in Bi₂Se₃ by over half.", "The gradients are those of the magnetic state, whose order, uneven filling of the orbitals or slight distortion can give a site a gradient or an asymmetry that the structure's symmetry forbids. Where it makes a site's atoms differ, the largest is given. An NQR line leaves out the hyperfine field of that order, which would split it.", "The remaining notes are on the crystal's structure and ground state.", "In our tests on oxides, the gap in r²SCAN with a U missed measured ones by 0.5 eV on average, and was about as often too wide as too narrow.", "r²SCAN+U+rVV10 can choose the wrong magnetic order, or give one to a crystal that really has none."], "caution": "The crystal's structure or ground state is in some doubt; see the notes after the results.", "structure": {"cell": {"a": 5.057, "b": 5.219, "c": 8.758}, "sites": [["Co", "2a", 0, 0, 0.0234], ["Mo", "2b", 0, 0.5, 0.6912], ["Te", "2b", 0, 0.5, 0.25], ["O", "4c", 0.1572, 0.711, 0.5722], ["O", "4c", 0.2195, 0.3183, 0.1098], ["O", "4c", 0.2448, 0.8146, 0.2034]], "relaxed_in": "r²SCAN+U+rVV10 (U = 2.3 eV on Co and 2.7 eV on Mo)", "starting_structure": "a measured one from the Crystallography Open Database"}, "values": {"sites": {"Co": {"Vzz_1e21_V_per_m2": -6.4, "asymmetry": 0.42, "Vzz_axis": "at 34° to its shortest bond (to O)", "isotope": "59Co", "quadrupole_coupling_size_MHz": 65.0, "highest_NQR_line_MHz": 13.7}, "Mo": {"Vzz_1e21_V_per_m2": -8.86, "asymmetry": 0.63, "isotope": "95Mo", "quadrupole_coupling_size_MHz": 4.71, "highest_NQR_line_MHz": 1.33}, "Te": {"Vzz_1e21_V_per_m2": -50.7, "asymmetry": 0.62}, "O1": {"Vzz_1e21_V_per_m2": -1.27, "asymmetry": 0.6, "isotope": "17O", "quadrupole_coupling_size_MHz": 0.787, "highest_NQR_line_MHz": 0.222}, "O2": {"Vzz_1e21_V_per_m2": 9.93, "asymmetry": 0.43, "isotope": "17O", "quadrupole_coupling_size_MHz": 6.15, "highest_NQR_line_MHz": 1.78}, "O3": {"Vzz_1e21_V_per_m2": 6.31, "asymmetry": 0.78, "isotope": "17O", "quadrupole_coupling_size_MHz": 3.91, "highest_NQR_line_MHz": 1.07}}}, "ground_state": {"method": "r²SCAN+U+rVV10", "program": "dft", "energy_above_hull_meV_per_atom": 12, "magnetic_order": "antiferromagnetic"}, "notes_on_the_results": {"notes": ["By Löwdin's projections, Co's d orbitals hold 7.21 electrons, and dxy + dx²−y² − (dxz + dyz)/2 − dz² is −0.17, with z along the axis of Vzz. These counts move charge from anions to cations, so they compare only between sites with like neighbours, and to about 0.03 electron. A positive imbalance makes Vzz more positive, but uneven p orbitals, which aren't counted, often outweigh it.", "The remaining notes are on the crystal's structure and ground state.", "The electrons with a U may settle in several states, and this is the lowest that a search found in this cell."]}, "run_times": {"this_property": ["r²SCAN+U+rVV10 single point with electric field gradients (18 atoms, 150 k-points, spin-polarised): 59 s on 16 vCPUs (Intel Xeon).", "r²SCAN+U+rVV10 single point (18 atoms, 150 k-points, spin-polarised): 77 s on 16 vCPUs (AMD EPYC).", "Together these used 36 vCPU-minutes."]}}